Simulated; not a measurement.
{"series": "dissociative adsorption, as the site changes (reaction: Ga(CH₃)₃(g) → Ga(CH₃)₂* + CH₃*; crystal: Si; face: (001)-2×1; cover of the other sites: H)", "what_changes": "the site", "about": "These values are gathered from the members' own records, and the series may have further members that aren't given here. A pair of members is compared in the methods that have both. The methods disagree on it if two put it in opposite orders, each by more than any stated margin, and it's otherwise too close to tell if one is within that margin. Signs are counted likewise. A percentage is null where the mean size is within the margin. Agreement between methods doesn't show that they're right.", "quantities": [{"quantity": "the reaction energy, in eV", "methods_and_checks": [{"for": ["at neighbouring atoms of two dimers in one row (bare Si and bare Si)"], "about": "Plane-wave PAW DFT on slabs in the DFT code, with no zero-point terms. A learned potential proposed the structures, r²SCAN+rVV10 converged them, and any other method is a single point on those. This sort of step missed our check against measurements. Against 3 measured activation energies of hydrides' and HCl's sticking on Si(001) and Ge(001), with zero-point terms added and the lowest of our mechanisms for each, r²SCAN+rVV10 was off by 0.33 eV on average (98% of their mean size), and too low in each. On the same structures the error was 0.26 eV (77%) in HSE06-D3(BJ), 0.21 eV (62%) in rev-vdW-DF2, 0.19 eV (57%) in RPBE. An apparent activation energy of sticking is only a rough measure of the saddle's energy from the gas. RPBE has no dispersion term, so can put a state that dispersion binds, as it does a large adsorbed molecule, far too high. The methods' agreement is therefore also counted without it."}, {"for": ["at the two atoms of one dimer (bare Si and bare Si)"], "about": "Plane-wave PAW DFT on slabs in the DFT code, with no zero-point terms. A learned potential proposed the structures, r²SCAN+rVV10 converged them, and any other method is a single point on those. This sort of step missed our check against measurements. Against 3 measured activation energies of hydrides' and HCl's sticking on Si(001) and Ge(001), with zero-point terms added and the lowest of our mechanisms for each, r²SCAN+rVV10 was off by 0.33 eV on average (98% of their mean size), and too low in each. On the same structures the error was 0.26 eV (77%) in HSE06-D3(BJ), 0.21 eV (62%) in rev-vdW-DF2, 0.19 eV (57%) in RPBE. An apparent activation energy of sticking is only a rough measure of the saddle's energy from the gas. RPBE has no dispersion term, so can put a state that dispersion binds, as it does a large adsorbed molecule, far too high. The methods' agreement is therefore also counted without it. A value “on a cluster” is a hybrid's on the slab, corrected to the named method on a cluster that is cut from it, and so isn't independent of that hybrid's."}], "members": [{"member": "at neighbouring atoms of two dimers in one row (bare Si and bare Si)", "r²SCAN+rVV10": -3.0, "HSE06-D3(BJ)": -3.16, "rev-vdW-DF2": -2.98, "RPBE": -2.26}, {"member": "at the two atoms of one dimer (bare Si and bare Si)", "r²SCAN+rVV10": -2.93, "HSE06-D3(BJ)": -3.06, "rev-vdW-DF2": -2.73, "RPBE": -2.05, "ωB97M-V on a cluster": -3.0}], "agreement": {"margin": 0.03, "all methods but RPBE and ωB97M-V on a cluster": {"on_each_member's_sign": {"agree": 2, "disagree": 0}, "on_each_pair's_order": {"agree": 1, "disagree": 0}}, "all methods": {"on_each_member's_sign": {"agree": 2, "disagree": 0}, "on_each_pair's_order": {"agree": 1, "disagree": 0}}, "HSE06-D3(BJ) against r²SCAN+rVV10": {"on_each_member's_sign": {"agree": 2, "disagree": 0}, "on_each_pair's_order": {"agree": 1, "disagree": 0}, "mean_difference": -0.145, "mean_absolute_difference_as_percent_of_the_mean_size": 4.9, "mean_absolute_difference_in_changes_between_members_as_percent_of_their_mean_size": 42.9}, "rev-vdW-DF2 against r²SCAN+rVV10": {"on_each_member's_sign": {"agree": 2, "disagree": 0}, "on_each_pair's_order": {"agree": 1, "disagree": 0}, "mean_difference": 0.11, "mean_absolute_difference_as_percent_of_the_mean_size": 3.7, "mean_absolute_difference_in_changes_between_members_as_percent_of_their_mean_size": 257.1}, "RPBE against r²SCAN+rVV10": {"on_each_member's_sign": {"agree": 2, "disagree": 0}, "on_each_pair's_order": {"agree": 1, "disagree": 0}, "mean_difference": 0.81, "mean_absolute_difference_as_percent_of_the_mean_size": 27.3, "mean_absolute_difference_in_changes_between_members_as_percent_of_their_mean_size": 200.0}}}]}